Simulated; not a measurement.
{"material": "amorphous SiO₂/largely crystalline HfO₂ with an oxide layer of 50% Mg and 50% W", "family": "dipole layers between amorphous silica and largely crystalline hafnia", "design": {"dopant": "Mg", "codopant": "W", "share": 50}, "added_cations_1e14_per_cm2": {"Mg": 3.63, "W": 3.63}, "method": "Learned potentials made this structure. NEP89 quenched the two films, and PET-MAD relaxed them, and then, with every mass set to 25 u, melted the middle of the stack at 5000 K, held it at 3200 K for 4.5 ps, cooled it to 1400 K in 9 ps and then to 100 K, and relaxed it. r²SCAN at 500 eV (PAW, Γ point, dipole correction) then relaxed it for up to 12 steps, towards 0.12 eV/Å. Atoms tagged 0 stayed where the potentials put them, and those tagged 2 moved as one body. The undoped stacks' and crystalline oxides' values were calculated beforehand in the DFT code, with the same PAW files. A threshold shift is the vacuum step of a blank, which is the same stack with a layer of HfO₂, less this stack's.", "check_against_measurements": "This method missed its check: for six elements, differences between mean shifts were 0.32 V off, where 0.25 was allowed and predicting no change gives 0.44. That supports a large change's direction, and not its size. The other quantities are unchecked. No measured shift was compared for W.", "limits": "There is no silicon channel, gate metal or fixed charge, and the layer was put at the interface by hand. The potentials have no explicit long-range electrostatics. PET-MAD's energies favour large dipoles more than r²SCAN's do, so it probably exaggerates differences between layers. The slab's free faces can set its gap. The melt's height is fixed by an assumed volume for each oxide, which the added thickness mostly repeats.", "note": "This is one small glass. Its step scatters from glass to glass by 0.6 to 1.2 V, depending on the layer, so only the mean of many is a prediction. A state's shares are as the DFT code divides it among the atoms, and another division would give other shares.", "zero_of_the_shifts": "The blank only adds HfO₂ to HfO₂, which should shift nothing, yet its vacuum step lies 0.26 ± 0.05 V from that of the stack with no layer, for an unknown cause. So the zero of these shifts is unsure by about that much, and those from the blank were mostly more negative than the measured ones. This layer's mean shift is negative from the blank and positive from the stack with no layer, so the calculation doesn't show which way it moves a threshold.", "threshold_shift_of_all_cells_V": {"mean": -0.218, "standard_error": 0.084, "cells": 128, "mean_from_the_stack_with_no_layer": 0.047}, "r2SCAN": {"vacuum_step_hafnia_less_silica_eV": -2.397, "slab_gap_eV": 2.537, "highest_filled_state_shares": {"Si": 0.04, "O": 0.95, "Hf": 0.0, "Mg": 0.01, "W": 0.0}, "lowest_empty_state_shares": {"Si": 0.0, "O": 0.38, "Hf": 0.11, "Mg": 0.0, "W": 0.51}, "threshold_shift_V": 0.618, "largest_force_left_eV_per_angstrom": 0.103, "dopants": {"Mg": {"effective_coordination_number": 3.41, "oxygen_bond_angstrom": 1.957, "share_of_its_oxygens_on_Si": 0.54, "share_of_its_oxygens_on_Hf": 0.23}, "W": {"effective_coordination_number": 4.31, "oxygen_bond_angstrom": 1.814, "share_of_its_oxygens_on_Si": 0.17, "share_of_its_oxygens_on_Hf": 0.61}}, "Si_O_Si_bridges": 43, "oxygens_on_one_Si": 10, "O_O_bonds": 0}, "structure_from_the_learned_potentials": {"cell_angstrom": [10.5, 10.5, 30.0], "elements": "Si O O Si O O O O O O O O O O Si O O O O Si O Si O Si O O O Si O O Si O Si Si O O O O O Si O O Si Si Si Si Si O O O O O O Si Si O O O Si Si Si Si O O O O O O Si Si O O O O O Hf O O Hf Hf O O O Hf Hf O Hf O Hf O O Hf O O O O O O O O O O Hf Hf O Hf O Hf Hf Hf O O Hf O O O O O O O O Hf O O O O O O Hf O O Hf O Hf Hf O Hf O Hf Hf Hf O O O Mg O O W O O W Mg O O W O O O W O O O O Mg Mg O O O", "tags": "011000001100101101111111010100100110011011101011111001101100001100000110122221121212221222111222221221211121111121112211121121211222111122212122111111111111111111111111", "positions_angstrom": [[5.218, 5.362, 8.242], [0.756, 6.057, 11.863], [9.611, 1.992, 10.479], [4.324, 3.213, 6.353], [1.137, 1.319, 6.169], [6.629, 0.207, 6.371], [0.399, 10.289, 8.323], [4.559, 6.758, 7.683], [2.842, 4.668, 9.919], [4.526, 9.402, 12.873], [2.836, 3.386, 5.711], [2.194, 7.564, 6.899], [1.014, 7.923, 9.817], [7.838, 1.337, 8.489], [1.654, 3.649, 9.486], [8.759, 6.281, 10.102], [4.456, 1.588, 6.482], [9.694, 9.477, 10.547], [3.078, 6.956, 11.128], [9.893, 9.643, 14.896], [5.241, 5.584, 9.852], [4.45, 9.794, 9.702], [3.776, 0.258, 10.816], [6.91, 1.027, 12.355], [0.028, 6.51, 5.75], [9.532, 9.682, 13.312], [10.154, 7.907, 7.904], [1.502, 7.392, 11.243], [5.563, 3.87, 5.477], [4.366, 4.037, 7.776], [0.391, 2.149, 11.426], [4.326, 9.26, 6.53], [7.028, 4.199, 6.179], [9.251, 4.99, 9.345], [1.163, 8.639, 12.226], [3.38, 8.829, 8.895], [7.637, 2.713, 6.387], [5.489, 8.799, 10.47], [5.368, 1.38, 12.72], [1.472, 2.885, 6.448], [0.088, 5.377, 14.31], [6.244, 7.266, 12.518], [5.824, 8.778, 12.092], [0.607, 7.782, 6.581], [10.389, 5.037, 12.75], [0.201, 0.11, 6.702], [10.466, 9.736, 12.008], [7.959, 1.687, 13.339], [0.575, 0.723, 12.095], [0.798, 10.244, 15.438], [7.018, 9.891, 12.264], [1.792, 2.91, 8.039], [9.182, 0.542, 6.39], [3.865, 5.592, 10.751], [8.143, 2.199, 9.823], [9.522, 5.233, 7.8], [8.129, 3.792, 9.523], [1.723, 2.473, 10.591], [10.381, 8.952, 9.136], [7.81, 1.194, 6.887], [5.103, 0.162, 6.923], [3.623, 8.076, 7.47], [0.241, 4.397, 9.773], [7.047, 1.723, 10.873], [5.194, 0.178, 8.531], [0.514, 9.245, 5.866], [6.644, 5.122, 7.474], [0.252, 3.848, 5.974], [9.777, 5.136, 6.213], [4.05, 0.438, 12.459], [2.9, 1.128, 13.27], [8.309, 4.967, 5.491], [6.936, 7.42, 17.348], [5.39, 8.402, 22.698], [5.391, 5.683, 22.514], [1.893, 6.937, 24.096], [1.892, 5.684, 22.514], [9.072, 5.686, 16.598], [9.096, 5.596, 20.436], [5.388, 1.682, 24.087], [7.158, 9.697, 20.875], [3.638, 0.389, 24.452], [0.036, 9.674, 20.848], [7.139, 9.519, 22.984], [0.14, 4.274, 23.002], [1.887, 3.157, 22.705], [10.407, 8.416, 19.15], [7.136, 2.829, 24.521], [8.887, 1.682, 24.09], [8.89, 3.16, 22.709], [4.478, 5.039, 12.167], [0.229, 3.047, 18.986], [6.234, 0.994, 16.172], [7.139, 8.083, 24.518], [1.883, 0.433, 22.501], [8.894, 5.688, 22.52], [8.886, 0.435, 22.501], [1.892, 8.404, 22.698], [7.175, 4.682, 20.88], [0.137, 2.828, 24.523], [5.388, 0.431, 22.5], [8.19, 1.583, 18.692], [3.64, 4.272, 22.994], [1.71, 0.424, 20.248], [1.61, 4.475, 18.577], [7.196, 4.924, 16.707], [3.641, 8.085, 24.516], [2.03, 5.517, 20.265], [5.158, 5.749, 20.267], [8.274, 1.661, 16.592], [10.448, 1.668, 20.428], [4.29, 3.236, 16.704], [5.39, 6.935, 24.097], [3.616, 10.232, 20.717], [0.425, 6.82, 20.262], [0.2, 7.586, 17.4], [7.136, 0.387, 24.457], [3.643, 5.64, 24.469], [1.952, 1.846, 18.865], [5.956, 9.859, 18.613], [10.243, 1.944, 17.324], [3.641, 9.52, 22.98], [6.057, 5.007, 18.596], [1.266, 9.863, 18.587], [7.141, 5.64, 24.474], [0.192, 4.342, 20.841], [8.891, 8.406, 22.706], [6.095, 7.516, 20.006], [7.052, 3.185, 19.398], [5.39, 3.156, 22.702], [0.148, 5.641, 24.477], [1.886, 1.682, 24.088], [7.065, 1.775, 20.866], [5.517, 0.372, 20.403], [1.504, 0.897, 16.877], [1.832, 2.541, 15.868], [0.142, 9.522, 22.982], [0.135, 0.387, 24.457], [8.893, 6.939, 24.102], [8.736, 0.525, 20.369], [7.139, 4.274, 22.999], [5.192, 1.948, 19.089], [3.638, 2.829, 24.518], [0.145, 8.085, 24.516], [2.511, 4.172, 16.702], [3.393, 4.394, 14.513], [6.769, 3.057, 17.374], [0.052, 6.49, 15.935], [8.766, 10.394, 15.769], [8.702, 9.558, 18.791], [7.079, 8.397, 18.79], [2.285, 2.695, 14.027], [0.347, 3.372, 12.631], [3.603, 0.593, 17.013], [4.974, 1.708, 17.212], [1.682, 5.87, 16.224], [8.775, 4.959, 12.56], [8.876, 4.181, 18.952], [4.595, 5.577, 13.962], [6.074, 5.297, 15.061], [8.292, 3.449, 15.61], [8.589, 7.242, 19.459], [10.043, 7.977, 14.977], [8.461, 3.406, 13.72], [7.624, 6.272, 11.59], [3.694, 4.409, 20.887], [3.851, 7.041, 14.349], [3.501, 6.673, 19.703]]}, "structure_after_r2SCAN": {"cell_angstrom": [10.5, 10.5, 30.0], "elements": "Si O O Si O O O O O O O O O O Si O O O O Si O Si O Si O O O Si O O Si O Si Si O O O O O Si O O Si Si Si Si Si O O O O O O Si Si O O O Si Si Si Si O O O O O O Si Si O O O O O Hf O O Hf Hf O O O Hf Hf O Hf O Hf O O Hf O O O O O O O O O O Hf Hf O Hf O Hf Hf Hf O O Hf O O O O O O O O Hf O O O O O O Hf O O Hf O Hf Hf O Hf O Hf Hf Hf O O O Mg O O W O O W Mg O O W O O O W O O O O Mg Mg O O O", "tags": "011000001100101101111111010100100110011011101011111001101100001100000110122221121212221222111222221221211121111121112211121121211222111122212122111111111111111111111111", "positions_angstrom": [[5.218, 5.362, 8.242], [0.592, 5.945, 12.02], [9.456, 1.846, 10.483], [4.324, 3.213, 6.353], [1.137, 1.319, 6.169], [6.629, 0.207, 6.371], [0.399, 10.289, 8.323], [4.559, 6.758, 7.683], [2.822, 4.405, 10.054], [4.666, 9.237, 12.817], [2.836, 3.386, 5.711], [2.194, 7.564, 6.899], [0.952, 7.842, 9.86], [7.838, 1.337, 8.489], [1.604, 3.485, 9.529], [8.835, 6.262, 10.098], [4.456, 1.588, 6.482], [9.678, 9.472, 10.521], [2.931, 6.749, 11.178], [9.394, 9.079, 14.784], [5.156, 5.518, 9.88], [4.472, 9.763, 9.687], [3.809, 0.176, 10.848], [6.822, 1.075, 12.315], [0.028, 6.51, 5.75], [9.304, 9.341, 13.201], [10.154, 7.907, 7.904], [1.368, 7.247, 11.293], [5.563, 3.87, 5.477], [4.366, 4.037, 7.776], [0.242, 1.966, 11.383], [4.326, 9.26, 6.53], [7.028, 4.199, 6.179], [9.27, 4.959, 9.336], [1.076, 8.525, 12.26], [3.38, 8.829, 8.895], [7.637, 2.713, 6.387], [5.524, 8.73, 10.358], [5.283, 1.314, 12.79], [1.472, 2.885, 6.448], [-0.511, 4.824, 14.274], [6.513, 7.306, 12.359], [5.968, 8.737, 11.951], [0.607, 7.782, 6.581], [10.17, 4.772, 12.64], [0.201, 0.11, 6.702], [10.358, 9.592, 12.028], [7.883, 1.638, 13.361], [0.387, 0.624, 12.258], [0.292, 9.54, 15.452], [7.022, 9.989, 12.038], [1.792, 2.91, 8.039], [9.182, 0.542, 6.39], [3.793, 5.433, 10.801], [8.032, 2.221, 9.819], [9.522, 5.233, 7.8], [8.112, 3.797, 9.478], [1.566, 2.194, 10.506], [10.381, 8.952, 9.136], [7.81, 1.194, 6.887], [5.103, 0.162, 6.923], [3.623, 8.076, 7.47], [0.219, 4.29, 9.807], [6.892, 1.901, 10.889], [5.194, 0.178, 8.531], [0.514, 9.245, 5.866], [6.644, 5.122, 7.474], [0.252, 3.848, 5.974], [9.777, 5.136, 6.213], [4.067, 0.236, 12.5], [2.852, 0.695, 13.374], [8.309, 4.967, 5.491], [6.263, 6.595, 17.406], [4.656, 7.583, 22.653], [4.657, 4.864, 22.469], [1.159, 6.119, 24.05], [1.158, 4.865, 22.469], [8.474, 5.199, 16.545], [8.372, 4.84, 20.392], [4.654, 0.863, 24.042], [6.424, 8.9, 20.817], [2.904, -0.43, 24.407], [-0.682, 8.902, 20.814], [6.405, 8.701, 22.939], [-0.594, 3.456, 22.956], [1.153, 2.338, 22.66], [9.701, 7.693, 19.116], [6.403, 2.011, 24.476], [8.153, 0.864, 24.044], [8.156, 2.342, 22.663], [4.368, 4.843, 12.241], [-0.536, 2.278, 18.932], [5.628, 0.334, 16.074], [6.405, 7.265, 24.472], [1.149, -0.385, 22.455], [8.16, 4.87, 22.475], [8.153, -0.384, 22.456], [1.158, 7.586, 22.652], [6.474, 3.858, 20.851], [-0.596, 2.01, 24.478], [4.654, -0.387, 22.454], [7.616, 0.93, 18.642], [2.906, 3.453, 22.949], [0.991, -0.301, 20.219], [0.845, 3.716, 18.511], [6.627, 4.302, 16.826], [2.908, 7.267, 24.471], [1.299, 4.713, 20.203], [4.42, 4.946, 20.255], [7.663, 1.068, 16.44], [9.718, 0.905, 20.404], [3.613, 2.595, 16.606], [4.657, 6.117, 24.051], [2.895, 9.47, 20.676], [-0.281, 6.032, 20.145], [-0.424, 7.142, 17.286], [6.403, -0.431, 24.411], [2.909, 4.822, 24.424], [1.239, 1.156, 18.877], [5.211, 9.036, 18.583], [9.608, 1.247, 17.227], [2.907, 8.702, 22.935], [5.316, 4.219, 18.613], [0.563, 9.175, 18.584], [6.407, 4.822, 24.429], [-0.565, 3.557, 20.791], [8.157, 7.588, 22.661], [5.383, 6.696, 20.019], [6.336, 2.408, 19.336], [4.656, 2.338, 22.657], [-0.586, 4.823, 24.432], [1.153, 0.863, 24.043], [6.34, 0.967, 20.794], [4.78, -0.408, 20.327], [0.906, 0.246, 16.846], [1.18, 1.869, 15.785], [-0.592, 8.704, 22.937], [-0.599, -0.431, 24.412], [8.159, 6.12, 24.057], [8.018, -0.231, 20.31], [6.406, 3.456, 22.954], [4.541, 1.174, 18.978], [2.904, 2.011, 24.472], [-0.589, 7.266, 24.471], [1.787, 3.52, 16.632], [2.716, 3.803, 14.382], [6.104, 2.359, 17.3], [-0.558, 5.982, 15.886], [8.216, 9.841, 15.582], [7.966, 8.817, 18.752], [6.357, 7.622, 18.827], [1.716, 2.03, 13.937], [0.298, 3.185, 12.543], [2.979, -0.059, 16.967], [4.346, 1.076, 17.079], [1.032, 5.287, 16.252], [8.594, 4.614, 12.299], [8.119, 3.554, 18.816], [4.045, 4.925, 14.063], [5.476, 4.624, 15.197], [7.784, 2.96, 15.728], [7.896, 6.543, 19.521], [9.419, 7.412, 14.82], [8.34, 3.365, 13.902], [7.539, 6.055, 11.431], [2.947, 3.585, 20.847], [3.416, 6.443, 14.439], [2.775, 5.88, 19.696]]}, "run_times": ["melt and quench of 2 cells with the learned potential PET-MAD, 64 runs (168 atoms): 2,163 to 6,279 s each on 4 vCPUs (AMD EPYC, Intel Xeon).", "r²SCAN relaxation, 128 runs (168 atoms): 108 to 1,215 s each on 16 vCPUs (AMD EPYC, Intel Xeon).", "HSE06 single point, 4 runs (168 atoms): 489 to 774 s each on 16 vCPUs (AMD EPYC)."]}